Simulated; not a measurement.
{"formula": "Ag2AuPS4", "space_group": "Fmm2", "property": "large polarons", "method": {"name": "r²SCAN, by Fröhlich's model and Feynman's solution of it, from the band masses, the Born charges and the vibrations at Γ", "program": "dft", "known_error": "In our tests on six simple semiconductors and halides, the electrons' coupling lay within 20% of the value that follows from measurements in five (listed by Devreese, arXiv:cond-mat/0004497) and was half of it in CuCl (whose measured phonon we took from memory), and holes, edges of d or f bands and compounds of Pb, Bi or Po weren't tested."}, "notes": ["Spin–orbit coupling is left out. Where an edge is made of the levels of Au, other than s levels, it can change that carrier's mass severalfold, and the other values change with the mass.", "Masses are in electron masses, at the polar phonons' energy from each band edge, and α is the Fröhlich coupling. The model leaves out short-range forces, which can trap a carrier whatever its α.", "Here k is in the reciprocal vectors of the cell that is given.", "The remaining notes are on the crystal's structure and ground state.", "r²SCAN puts Cu's and Ag's filled d levels too high, so such a compound's gap is typically 0.6 to 1.1 eV too narrow, and can close."], "caution": "Some of these results are doubtful; see the notes after them.", "structure": {"cell": {"a": 7.624, "b": 8.715, "c": 10.742}, "sites": [["Ag", "8b", 0.25, 0.25, 0], ["Au", "4a", 0, 0, 0.1752], ["P", "4a", 0, 0, 0.7515], ["S", "8c", 0, 0.2011, 0.8431], ["S", "8d", 0.2063, 0, 0.6175]], "relaxed_in": "r²SCAN", "starting_structure": "a calculated one from the Alexandria database"}, "values": {"electron_frohlich_coupling": null, "electron_polaron_binding_meV": null, "electron_polaron_mass_m_e": null, "hole_frohlich_coupling": null, "hole_polaron_binding_meV": null, "hole_polaron_mass_m_e": null, "mean_longitudinal_polar_phonon_meV": null}, "ground_state": {"method": "r²SCAN", "program": "dft", "energy_above_hull_meV_per_atom": 59, "magnetic_order": "none"}, "notes_on_the_results": {"notes": ["A vibration at Γ is too near zero to tell whether the crystal would distort. It lies at 18i cm⁻¹, and its kinetic energy is 66% Ag, 17% S and 17% Au.", "ε∞ is 6.89. What follows is for the undistorted crystal, and leaves out any vibration that stays imaginary with the long wave's own field. By the others, 1/ε∞ − 1/ε₀, as a mean over directions, is 0.0610. The longitudinal polar modes that screen most lie between 2 and 71 meV. One mean stands for them only roughly. Of all this, only ε∞ counts as a value.", "Electrons, at Γ: the conductivity mass is 0.23, and α uses ⟨√m⟩² = 0.27. Summed over the polar modes, α is 1.21, and with a mean phonon of 13 meV the length √(ħ/2mω) is 33.3 Å. The polaron is bound by 15.9 meV, and its mass is 0.31. With the band's anisotropy, the coupling is taken to add to the polaron's mass as α = 1.52 would in a round band. By direction and band, the masses run from about 0.12 to 0.53 or more, so one mass stands for them only roughly. None of these numbers for the electrons counts as a value, since the crystal may distort.", "Holes, at the zone-boundary point k = (1, 0, 0): the conductivity mass is 0.83, and α uses ⟨√m⟩² = 0.99. Summed over the polar modes, α is 2.26, and with a mean phonon of 13 meV the length √(ħ/2mω) is 17.1 Å. The polaron is bound by 30.8 meV, and its mass is 1.6. With the band's anisotropy, the coupling is taken to add to the polaron's mass as α = 3.04 would in a round band. By direction and band, the masses run from about 0.41 to 2.8 or more, so one mass stands for them only roughly. None of these numbers for the holes counts as a value, since the crystal may distort.", "With so narrow a calculated gap, ε∞ and a light band's mass can be far off, and the polarons' values with them."]}, "run_times": {"this_property": ["r²SCAN DFPT Γ-point phonons, permittivity and Born charges with their ground state (8 atoms, 105 k-points, further k-points of its own for the field's response): 54 s on 16 vCPUs (Intel Xeon).", "r²SCAN DFPT Γ-point phonons with their ground state (8 atoms, 384 k-points): 78 s on 16 vCPUs (Intel Xeon).", "r²SCAN single point with band energies, 3 runs (8 atoms, 4×4×4 k-mesh): from 8 s (bands at 10 k-points) to 17 s (bands at 56 k-points) on 4 vCPUs (Intel Xeon), summing to 41 s.", "Together these used 38 vCPU-minutes."]}}